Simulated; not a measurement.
{"formula": "C18H12BrN5O", "space_group": "P-1", "property": "orbital make-up of the electronic states", "method": {"name": "r²SCAN+rVV10, with Löwdin's projections of the states", "program": "our DFT code", "known_error": "In our tests on 61 crystals, our DFT code and VASP agreed within 0.05 eV on a centre and 1 point on a share nine times in ten, but another choice of orbitals often changes a share by 10 to 60% of itself, and typically moves a centre by 0.1 eV, or by 0.3 for an early metal's d and 0.7 for a metal's p."}, "notes": ["Our DFT code projects the states on free atoms' orbitals, made orthogonal by Löwdin's method, and our own script averages over energy, so counts and shares are approximate.", "A shell's centre is the mean energy of the middle 80% of its filled states, over all its element's atoms, and its marks are the means around their 10% and 90% points. Its count includes its share of the bonds, so a formally empty shell has one too.", "What a shell has below the lowest energy that is counted, as in the 2s bands of N, O and F, is left out, so its count can be short.", "Energies are from the valence-band top, and states are counted down to −12 eV. A shell may have gaps between its marks, so its centre is a mean and needn't be a level. Weight in a distant band can pull a mark far out, and the centre too.", "The shares of the highest filled and the lowest empty state are means over any states that are degenerate with them. Those within 0.3 eV can differ, since a flatter band nearby can outweigh that state.", "The rest of the states lies in shells that aren't named, such as most elements' outer s, or in no orbital, as between the atoms.", "These states are calculated without spin–orbit coupling, which would split Br 4p.", "The remaining notes are on the crystal's structure and ground state.", "In a crystal of molecules, the gap in r²SCAN+rVV10 was typically 35 to 45% narrower than by G₀W₀ in our tests."], "values": {"filled_shells": {"C 2p": {"electrons_per_atom": 2.7, "centre_eV": -4.73, "lower_mark_eV": -9.2, "upper_mark_eV": -0.9}, "H 1s": {"electrons_per_atom": 0.7, "centre_eV": -5.38, "lower_mark_eV": -9.4, "upper_mark_eV": -2.8}, "O 2p": {"electrons_per_atom": 4.6, "centre_eV": -2.93, "lower_mark_eV": -6.4, "upper_mark_eV": -0.1}, "N 2p": {"electrons_per_atom": 3.1, "centre_eV": -4.0, "lower_mark_eV": -9.3, "upper_mark_eV": -1.6}, "Br 4p": {"electrons_per_atom": 5.0, "centre_eV": -1.89, "lower_mark_eV": -5.1, "upper_mark_eV": -0.4}}, "shares_within_0.3_eV_of_the_valence_band_top_percent": {"C 2p": 48, "O 2p": 32, "Br 4p": 16, "N 2p": 1, "H 1s": 1, "the rest": 2}, "shares_within_0.3_eV_of_the_conduction_band_bottom_percent": {"C 2p": 65, "N 2p": 18, "O 2p": 10, "H 1s": 2, "Br 4p": 1, "the rest": 4}, "shares_of_the_highest_filled_state_percent": {"C 2p": 65, "Br 4p": 23, "O 2p": 10, "the rest": 1}, "shares_of_the_lowest_empty_state_percent": {"C 2p": 62, "N 2p": 23, "O 2p": 7, "H 1s": 2, "Br 4p": 1, "the rest": 4}}, "structure": {"cell": {"a": 6.706, "b": 7.824, "c": 15.128, "alpha": 87.2, "beta": 84.18, "gamma": 77.11}, "sites": [["C", "2i", 0.0344, 0.4647, 0.2014], ["C", "2i", 0.0506, 0.693, 0.7728], ["C", "2i", 0.0824, 0.1406, 0.1806], ["C", "2i", 0.1611, 0.1793, 0.0862], ["C", "2i", 0.1794, 0.9814, 0.3241], ["C", "2i", 0.1986, 0.3437, 0.0596], ["C", "2i", 0.2109, 0.0486, 0.0233], ["C", "2i", 0.2583, 0.0558, 0.2363], ["C", "2i", 0.2639, 0.6652, 0.7928], ["C", "2i", 0.2534, 0.8343, 0.4688], ["C", "2i", 0.284, 0.3792, 0.9752], ["C", "2i", 0.293, 0.0821, 0.9378], ["C", "2i", 0.3306, 0.2468, 0.9139], ["C", "2i", 0.3231, 0.233, 0.5774], ["C", "2i", 0.3297, 0.8882, 0.385], ["C", "2i", 0.3854, 0.7498, 0.5294], ["C", "2i", 0.4042, 0.2828, 0.4946], ["C", "2i", 0.4578, 0.146, 0.6372], ["H", "2i", -0.0141, 0.0456, 0.1796], ["H", "2i", 0.0509, 0.7146, 0.7009], ["H", "2i", 0.089, 0.8604, 0.486], ["H", "2i", 0.1872, 0.9186, 0.0421], ["H", "2i", 0.1593, 0.2585, 0.5955], ["H", "2i", 0.314, 0.5078, 0.9588], ["H", "2i", 0.3319, -0.0227, 0.8905], ["H", "2i", 0.3529, 0.1484, 0.2481], ["H", "2i", 0.3272, 0.7098, 0.5946], ["H", "2i", 0.3584, 0.9484, 0.1991], ["H", "2i", 0.3971, 0.2741, 0.8478], ["H", "2i", 0.3927, 0.1045, 0.701], ["O", "2i", -0.0053, 1.0002, 0.3443], ["N", "2i", 0.0176, 0.6104, 0.2442], ["N", "2i", 0.1212, 0.71, 0.1898], ["N", "2i", 0.1445, 0.4755, 0.1231], ["N", "2i", 0.1982, 0.6311, 0.1168], ["N", "2i", 0.432, 0.6491, 0.8087], ["Br", "2i", 0.2259, 0.4005, 0.4105]], "relaxed_in": "r²SCAN+rVV10", "starting_structure": "a measured one from the Crystallography Open Database"}, "ground_state": {"method": "r²SCAN+rVV10", "program": "our DFT code", "energy_above_hull_meV_per_atom": 323, "magnetic_order": "none"}, "run_times": {"this_property": ["Our DFT code, r²SCAN+rVV10 single point with density of states (74 atoms, 48 k-points, 288-point k-mesh for the density of states): 3.0 min on 16 vCPUs (AMD EPYC)."]}}